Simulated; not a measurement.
{"formula": "HfTi2Co4As4", "space_group": "Pm", "property": "plasma frequency and Fermi velocity", "method": {"name": "r²SCAN", "program": "The DFT code and BoltzTraP2 26.3.1", "known_error": "In our tests on 28 metals, its plasma frequencies missed the measured ones by 13% in the median and were mostly too high, most of all in the magnets Fe and FeSn, at 1.7 and 2.6 times the measured."}, "notes": ["BoltzTraP2 interpolated the bands from 476 irreducible k-points. The sums over the Fermi surface are at 300 K, without spin–orbit coupling. The plasma frequency is Drude's, unscreened. All electrons are taken to have one mean free path λ, which isn't calculated. Correlations that make electrons heavier are left out.", "These are the figures of the magnetic order that is given, and can change much with that order.", "The remaining notes are on the crystal's structure and ground state.", "r²SCAN puts the magnetic metals Cr, Fe and Co too low in energy beside many of their compounds, so one that has been made can seem unstable, most of all where that element is among its competing phases.", "r²SCAN can give a metal moments that are too large, or that the real one lacks, and can choose the wrong order."], "caution": "The crystal's structure or ground state is in some doubt; see the notes after the results.", "structure": {"cell": {"a": 6.124, "b": 3.78, "c": 7.013, "beta": 90.71}, "sites": [["Hf", "1a", 0, 0, 0], ["Ti", "1b", 0.046, 0.5, 0.6189], ["Ti", "1b", 0.5341, 0.5, 0.4903], ["Co", "1a", 0.3601, 0, 0.7432], ["Co", "1a", 0.8701, 0, 0.3671], ["Co", "1b", 0.1435, 0.5, 0.2522], ["Co", "1b", 0.6766, 0.5, 0.8573], ["As", "1a", 0.2546, 0, 0.4141], ["As", "1a", 0.7459, 0, 0.6781], ["As", "1b", 0.309, 0.5, 0.9376], ["As", "1b", 0.7549, 0.5, 0.1861]], "relaxed_in": "r²SCAN", "starting_structure": "a calculated one from the Open Quantum Materials Database"}, "values": {"plasma_frequency_eV": 1.08, "rms_fermi_velocity_1e5_m_per_s": 1.29, "resistivity_times_mean_free_path_1e-16_ohm_m2": 59.2, "lowest_plasma_frequency_eV": 0.8, "highest_plasma_frequency_eV": 1.28, "resistivity_times_mean_free_path_along_best_axis_1e-16_ohm_m2": 46.0, "resistivity_times_mean_free_path_along_worst_axis_1e-16_ohm_m2": 103}, "ground_state": {"method": "r²SCAN", "program": "dft", "energy_above_hull_meV_per_atom": 110, "magnetic_order": "antiferromagnetic", "kind_of_order_is_decided_in_this_method": false}, "notes_on_the_results": {"notes": ["The plasma frequency is 1.28 eV along b, 1.11 at 17° from a and 0.80 at 17° from the normal to the ab plane, with a root mean square of 1.08. On their own k-mesh, these sums have 0.40 states per eV and atom at the Fermi level.", "The resistivity times λ is 46.0 × 10⁻¹⁶ Ω m² along b, 51.9 at 10° from a and 103 at 10° from the normal to the ab plane, with a harmonic mean of 59.2.", "The remaining notes are on the crystal's structure and ground state.", "The magnetic order is undecided, since the lowest states are too close to rank with confidence."]}, "run_times": {"this_property": ["r²SCAN single point with band energies, 6 runs (22 atoms, 288 k-points, spin-polarised): from 1.7 min (bands at 65 k-points) to 7.3 min (bands at 320 k-points) on 16 vCPUs (Intel Xeon), summing to 26 min.", "BoltzTraP2, band interpolation and Boltzmann transport, 3 runs (22 atoms): from 3 s (20 bands, 65 irreducible k-points) to 4 s (22 bands, 476 irreducible k-points) on 4 vCPUs (AMD EPYC), summing to 11 s.", "Together these used 6.9 vCPU-hours."]}}